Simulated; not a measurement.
{"property": "core-level binding energies and their shifts (XPS)", "surface": "hydroxylated anatase TiO₂(001), with 4.7 terminal OH per nm²", "species": "GaMe3 (trimethylgallium), adsorbed whole. Its Ga is bonded to 1 O of the surface.", "structure_from": "r²SCAN+rVV10 in our DFT code relaxed it, after a search with a learned potential. It's the lowest structure found in which the adsorbate stays whole, and its reactions, which may lead lower, weren't searched for. In that functional it lies at -0.94 eV from the clean slab and the free adsorbate.", "series": ["Core levels after adsorption of compounds of Ga on hydroxylated anatase TiO₂(001), with 4.7 terminal OH per nm², changing the ligands", "Core levels after adsorption of the compounds MMe3 on hydroxylated anatase TiO₂(001), with 4.7 terminal OH per nm², changing the central atom M", "Core levels after adsorption of GaMe3 on hydroxylated crystalline oxides, changing the oxide", "Core levels after adsorption of GaMe3 on anatase TiO₂(001), changing how the surface is ended"], "slab": "The slab was cut from the bulk crystal, with 4 trilayers, of which the lowest 2 are held. Split water has opened every third row of its Ti–O–Ti bridges, at places that were sought with the learned potential PET-MAD and ranked in r²SCAN+rVV10. Its back has the same ending, which is held too. Here its cell has 21 H, 78 O, 36 Ti, Ga and 3 C in all, on 1.28 nm², which makes 0.78 of the added species per nm². The spacing of the opened rows is this cell's, and the slab leaves out the real clean face's reconstruction. One OH in six gives no hydrogen bond.", "definition": "A binding energy is the energy that takes one electron out of that atom's core shell, with the other electrons relaxed and the nuclei held, as in the main line of an X-ray photoelectron spectrum (XPS). It counts from the clean face's vacuum level, with the substrate's own lines held where they are on the clean face, as spectra are aligned in practice. A measured spectrum counts from the sample's Fermi level, and so lies several eV lower, so it's the distances between the lines here, the substrate's included, that compare with one. A shift is this line less the other, so that a positive one is a higher binding energy. Its initial-state part is the change in the depth of the shell's Kohn–Sham level without a hole, and its final-state part is the rest, which is negative where the hole is better screened. Satellites, multiplets and vibrations are left out.", "method": "Plane-wave PAW DFT in VASP 6.6.1, in r²SCAN, HSE06 and PBEsol, all on that one structure, with a cutoff of 450 eV, real-space projectors, Gaussian smearing of 0.05 eV, a shifted 2×2 mesh, and the Coulomb kernel cut off across the vacuum. The PAW files are H, O, Ti_sv, Ga_d and C. Each energy is the difference of two self-consistent total energies, with and without the hole (ΔSCF). The hole is spherical and has no spin, and the rest of the core is frozen. The runs have no spin. The electron leaves the slab. Our own classical correction turns the thin slab, with a hole in every cell, into a thick solid with one hole. It treats the hole as a charge in a layered dielectric (after Komsa and Pasquarello, Phys. Rev. Lett. 110, 095505, 2013), whose permittivity is the slab's own answer to a field in r²SCAN. With a hole the bands' fillings are held, with few or no empty bands, so VASP's warnings of too few bands and of their order are expected. The energy is minimised until a step gains under 3 meV, or for at most 16 steps (twice, if those still gain over 30), in PBEsol from the ground state's orbitals, and then in each other functional from the last one's. That aims at the state which grows out of the ground state, though where the hole pulls an empty level down, electrons can drift into it. HSE06 took one point of that mesh, plus r²SCAN's change from there to the whole mesh. Charges are Bader's, from critic2, and count the hole's own. They're only a rough guide to a shift, since a hole makes its atom's basin swell, and the border between two atoms of one element moves easily. So a species' gain of Bader electrons overstates what the hole draws from the slab, most of all where its atom is bonded to the surface. A bond here is a distance within about 0.4 Å of the sum of two covalent radii.", "scale": "The calculation gives only differences, so each functional is made to match one measured line of each element, which no shift depends on: Ga 2p3/2 at 1116.4 eV from the Fermi level in gallium (as given by the X-Ray Data Booklet), with HSE06 made to match r²SCAN on GaMe3 gas instead; C 1s at 290.84 eV in CH4 gas (as given by Wang and Chong, 2025); O 1s at 539.9 eV in H2O gas (as given by Ozaki et al., 2016); Ti 2p3/2 at 453.8 eV from the Fermi level in titanium (as given by the X-Ray Data Booklet), with HSE06 made to match r²SCAN on TiCl4 gas instead. ", "known_errors": "Our lab check was on OH, water and small molecules on oxides, half of them on TiO₂. r²SCAN missed 14 measured shifts between two lines of one element in one sample by 0.30 eV on average, or 11% of their mean size (HSE06 by 0.31 eV and PBEsol by 0.29 eV), and by 1.1 at most, and had the right sign in 14 of the 14 of 0.2 eV or more. It missed 4 distances between lines of unlike elements by 0.34 eV on average, or 0.16% (HSE06 by 0.26 eV and PBEsol by 0.53 eV), and by 0.5 at most. That met our own marks. It had no case like this one, with such a species on this sort of substrate, so these values' errors may be larger. The scale of Ga and Ti is set in a metallic crystal, and carries over to other materials less well. On such scales r²SCAN's binding energies of gases were off from measurements by -0.1 to +0.1 eV for Sn, -1.2 to -0.3 eV for Ti, -1.1 to -0.3 eV for Cr, +0.3 to +0.4 eV for Fe and +0.2 to +0.9 eV for Co (at most 0.3%), and no other element was tested. A distance between such a line and another element's has that error too, and shifts between like compounds should be surer. On the molecules by which we chose the PAW files, r²SCAN's shifts differed on average from those of all-electron PySCF, whose whole core relaxes, by 0.04 eV for Ga (2%; 4 molecules; 0.29 eV in the final-state part alone), 0.05 eV for C (1%; 10 molecules; 0.03 eV in the final-state part alone), 0.03 eV for O (2%; 8 molecules; 0.05 eV in the final-state part alone) and 0.09 eV for Ti (3%; 3 molecules; 0.10 eV in the final-state part alone). In tests on a few insulators and semiconductors, a line moved by 0.03 eV on average and 0.16 at most with the holes twice as far apart, at the same coverage (21 holes, in PBEsol); by 0.03 eV on average and 0.10 at most with a thicker slab (9 holes, in PBEsol); by 0.01 eV on average and 0.08 at most with a finer k-mesh (15 holes, in PBEsol); by 0.03 eV on average and 0.13 at most with a cutoff of 600 eV and exact projectors (9 holes, in r²SCAN). Between our thin slabs of one compound, the distance of the substrate's own lines from each other varies by up to about 0.4 eV (0.7 in SrTiO₃). No shift of a surface species from a free molecule was checked against measurements, and such a one also has the error of the face's vacuum level. The lines are for this coverage, and include the field of the species in the other cells. In three PBEsol tests outside metals, a quarter of the coverage moved a line by 0.14 to 0.37 eV, or 14 to 27% of the species' change to the vacuum level. A line also depends on its structure: bonds 0.02 Å shorter moved one molecule's Hf 4f by 0.22 eV.", "substrate": {"about": "Its own lines are of a hole on one atom near the clean slab's middle, which is only 5 Å under its outermost atoms, moved by their initial-state shifts to the mean of that element's atoms there.", "binding_energy_eV": {"Ti 2p3/2": {"r²SCAN": 463.5, "HSE06": 463.84, "PBEsol": 463.03}, "O 1s": {"r²SCAN": 535.65, "HSE06": 535.76, "PBEsol": 535.69}}, "standard_deviation_of_those_atoms'_levels_in_r²SCAN_eV": {"Ti": 0.06, "O": 0.12}, "electronic_permittivity_in_the_slab's_middle_in_r²SCAN": 5.6, "change_of_the_vacuum_level_from_the_clean_face's_in_r²SCAN_eV": 0.04}, "lines": [{"line": "Ga 2p3/2", "atom": "Ga1", "which_is": "Ga in GaMe3, bonded to 3 C, and to O of the surface", "atoms_like_it_with_itself": 1, "bond_lengths_ang": {"C": [1.98, 1.98, 1.98], "surface O": [2.13]}, "height_over_the_clean_face's_outermost_heavy_atom_ang": 2.0, "binding_energy_eV": {"r²SCAN": 1121.52, "HSE06": 1121.54, "PBEsol": 1121.42}, "shifts": [{"from": "free GaMe3's Ga bonded to 3 C", "eV": {"r²SCAN": -1.63, "HSE06": -1.62, "PBEsol": -1.65}, "initial-state_part_in_r²SCAN_eV": -0.41, "final-state_part_in_r²SCAN_eV": -1.22}], "in_r²SCAN": {"bader_charge_without_and_with_the_hole_e": [1.35, 1.64], "species'_gain_of_bader_electrons_with_the_hole": 0.14, "correction_for_the_hole's_images_already_included_eV": 2.93}}, {"line": "C 1s", "atom": "C2", "which_is": "C in GaMe3, bonded to 3 H and Ga", "atoms_like_it_with_itself": 3, "bond_lengths_ang": {"H": [1.09, 1.09, 1.1], "Ga": [1.98]}, "height_over_the_clean_face's_outermost_heavy_atom_ang": 2.6, "binding_energy_eV": {"r²SCAN": 288.52, "HSE06": 288.54, "PBEsol": 288.61}, "shifts": [{"from": "free GaMe3's C bonded to 3 H and Ga", "eV": {"r²SCAN": -1.06, "HSE06": -1.05, "PBEsol": -1.06}, "initial-state_part_in_r²SCAN_eV": 0.05, "final-state_part_in_r²SCAN_eV": -1.11}], "in_r²SCAN": {"bader_charge_without_and_with_the_hole_e": [-0.45, -1.19], "species'_gain_of_bader_electrons_with_the_hole": 0.09, "range_of_the_like_atoms'_initial-state_shifts_from_this_one_eV": [-0.02, 0.07], "correction_for_the_hole's_images_already_included_eV": 3.02}}, {"line": "O 1s", "atom": "O3", "which_is": "surface O bonded to H and Ti, and to Ga of the species", "atoms_like_it_with_itself": 1, "bond_lengths_ang": {"H": [1.01], "Ti": [1.82], "species Ga": [2.13]}, "hydrogen_bonds": ["donated to O, 1.52 Å from the H"], "height_over_the_clean_face's_outermost_heavy_atom_ang": -0.1, "binding_energy_eV": {"r²SCAN": 536.53, "HSE06": 536.55, "PBEsol": 536.52}, "shifts": [{"from": "the substrate's own line", "eV": {"r²SCAN": 0.88, "HSE06": 0.8, "PBEsol": 0.83}, "initial-state_part_in_r²SCAN_eV": -0.01, "final-state_part_in_r²SCAN_eV": 0.89}], "in_r²SCAN": {"bader_charge_without_and_with_the_hole_e": [-1.26, -0.8], "correction_for_the_hole's_images_already_included_eV": 2.57}}], "agreement_of_the_functionals": {"shifts_whose_sign_they_agree_on": 3, "shifts_whose_sign_they_disagree_on": 0, "their_mean_span": "0.04 eV, or 3% of the shifts' mean size"}, "clean_face's_top_atoms'_binding_energies_in_r²SCAN_eV": ["O bonded to H and Ti, 0.1 Å deep: 536.17", "O bonded to H and Ti, 0.1 Å deep: 536.97", "O bonded to 2 Ti, 0.9 Å deep: 535.73", "O bonded to 3 Ti, 1.9 Å deep: 535.79", "O bonded to 3 Ti, 3.5 Å deep: 535.63"], "structure": {"about": "In Å, with z along the outward normal. The atoms with lines are numbered, and the rest of the species and the slab's nearest atoms follow.", "cell_ang": [[11.325, 0.0, 0.0], [0.0, 11.325, 0.0], [0.0, 0.0, 25.0]], "atoms": ["Ga1 0.00 0.00 0.00", "C2 -0.66 1.77 0.61", "O3 0.32 0.49 -2.05", "C -1.36 -1.44 -0.10", "H -2.33 -1.15 0.32", "H -1.02 -2.30 0.49", "H -1.53 -1.81 -1.11", "H -1.49 2.14 0.00", "H 0.13 2.53 0.64", "H -1.04 1.68 1.63", "C 1.89 -0.49 0.35", "H 2.03 -0.98 1.32", "H 2.23 -1.19 -0.41", "H 2.51 0.41 0.35", "H 0.37 1.50 -2.08", "Ti 0.35 -0.57 -3.53", "H 3.58 0.12 -1.20", "H -2.84 0.08 -1.23", "H -0.27 3.20 -1.33", "O 0.32 3.01 -2.07", "O 0.37 -2.24 -2.90", "O -3.44 -2.24 -2.91", "H -3.39 2.03 -1.97", "O 4.08 0.45 -1.98", "O -1.54 -0.38 -3.98", "O 2.25 -0.35 -3.97", "O -3.37 3.01 -2.10", "O -3.34 0.44 -1.98", "H 4.14 2.02 -1.97", "Ti -3.43 -0.58 -3.50", "O 4.12 -2.24 -2.90", "O 0.35 -0.19 -5.49", "O -1.53 -3.86 -4.03"]}, "run_times": ["the ground state of a slab in VASP, in PBEsol and then r²SCAN, with its answer to a field (139 atoms): 2,075 s on 16 vCPUs (AMD EPYC).", "the ground state of a slab in VASP, in PBEsol and then r²SCAN and then HSE06 (139 atoms): 4,086 s on 16 vCPUs (AMD EPYC).", "a core hole of a slab in VASP, in PBEsol and then r²SCAN, 3 runs (139 atoms): 649 to 1,122 s each on 16 vCPUs (AMD EPYC, Intel Xeon).", "a core hole of a slab in VASP, in PBEsol and then r²SCAN and then HSE06, 3 runs (139 atoms): 2,249 to 4,075 s each on 16 vCPUs (AMD EPYC, Intel Xeon)."]}